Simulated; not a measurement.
{"formula": "SrTi4N6", "space_group": "Cmcm", "property": "relaxed structure and formation energy", "method": {"name": "r²SCAN", "program": "dft", "known_error": "On compounds other than oxides and halides in our tests, it missed measured formation enthalpies by 0.06 eV per atom and volumes by 1.6% on average. Its competing phases and elements may have used any of our builds. Put on one zero, their energies agreed within 0.13 meV per atom in nine of ten, but about one magnetic run in fifty ended in another state."}, "notes": ["A learned potential took the relaxation's first steps, and DFT finished it. No distortion of lower symmetry was looked for, except any that an order of spins or orbitals brings, so the crystal may be unstable against one.", "The hull is built from a list of measured and predicted phases of these elements, in the same method. Most of those were relaxed by a learned potential and then loosely by DFT, which in a few left the potential's cell as it was.", "In our tests the cohesive energies of 22 transition metals missed by 0.4 eV per atom on average, and a compound carries its elements' errors in proportion.", "A label such as Ti1 counts that element's sites, in the structure's order.", "The formation energy is relative to fcc Sr (ferromagnetic in r²SCAN, unlike the real metal; the moments lower that metal by about 8 meV per Sr atom), ω-Ti (lower in r²SCAN than its usual form) and N₂ molecules.", "Our list of phases has no other structure of this formula, so none was compared."], "caution": "Some of these results are doubtful; see the notes after them.", "values": {"formation_energy_eV_per_atom": -1.612, "energy_above_hull_meV_per_atom": 59, "cohesive_energy_eV_per_atom": 6.09, "band_gap_eV": 0.66, "gap_is_direct": false, "least_direct_gap_eV": 0.88, "density_g_per_cm3": 4.98, "volume_Å3_per_atom": 11.0, "magnetic_order": "none", "dimensions_of_bonding": 3, "is_polar": false, "nearest_neighbours_Å": {"Ti–N": 1.88, "Sr–N": 2.49}, "neighbours": {"Sr": "9 N (6 at 2.49 to 2.57 and 3 at 2.91 to 3.04 Å) and 2 Sr at 3.02 Å", "Ti1": "6 N at 1.89 to 2.40 Å, 7 Ti (3 at 3.02, 2 at 3.12 and 2 at 3.30 Å) and 1 Sr at 3.14 Å [TiN₆ octahedron, uneven bonds, angles 78 to 103°]", "Ti2": "6 N at 1.88 to 2.33 Å and 10 Ti at 3.02 to 3.30 Å [TiN₆ octahedron, uneven bonds, angles 86 to 98°]", "N1": "6 Ti (4 at 2.14 and 2 at 2.40 Å)", "N2": "2 Ti at 1.89 Å (150° apart) and 3 Sr (2 at 2.49 and 1 at 3.04 Å)", "N3": "5 Ti (2 at 2.08, 2 at 2.20 and 1 at 2.33 Å) and 1 Sr at 2.91 Å", "N4": "3 Ti (1 at 1.88 and 2 at 2.00 Å) and 2 Sr at 2.57 Å"}, "lowest_mixture_of_other_formulas": [{"formula": "Ti8N9", "space_group": "P-1", "share_of_atoms": 0.58, "formation_energy_eV_per_atom": -1.872, "structure_is_from": "our own calculations"}, {"formula": "SrTiN2", "space_group": "P4/nmm", "share_of_atoms": 0.364, "formation_energy_eV_per_atom": -1.609, "structure_is_from": "the Materials Project"}, {"formula": "N2", "space_group": "Pa-3", "share_of_atoms": 0.057, "formation_energy_eV_per_atom": -0.016, "structure_is_from": "the Materials Project"}], "energy_above_that_mixture_meV_per_atom": 59}, "structure": {"cell": {"a": 3.023, "b": 10.049, "c": 15.934}, "sites": [["Sr", "4c", 0, 0.1508, 0.25], ["Ti", "8f", 0, 0.104, 0.6354], ["Ti", "8f", 0, 0.3705, 0.5479], ["N", "4a", 0, 0, 0], ["N", "4c", 0, 0.8481, 0.25], ["N", "8f", 0, 0.262, 0.0815], ["N", "8f", 0, 0.4746, 0.6462]], "relaxed_in": "r²SCAN", "before_relaxation": {"source": "a calculated one from the Alexandria database", "space_group": "Cmcm", "cell": {"a": 3.04, "b": 10.099, "c": 16.019}, "sites": [["Sr", "4c", 0, 0.1508, 0.25], ["Ti", "8f", 0, 0.1048, 0.635], ["Ti", "8f", 0, 0.3708, 0.5479], ["N", "4a", 0, 0, 0], ["N", "4c", 0, 0.8478, 0.25], ["N", "8f", 0, 0.2615, 0.0818], ["N", "8f", 0, 0.4749, 0.6466]]}}, "notes_on_the_results": {"notes": ["With a gap as narrow as this crystal's, r²SCAN can put the wrong valley lowest, as it does in Ge.", "Through its 9 N, Sr shares faces with 2 Sr and 2 Ti, edges with 8 Ti, and corners with 4 Sr and 6 Ti. Through its 6 N, Ti1 shares a face with 1 Sr, edges with 2 Sr and 7 Ti, and corners with 2 Sr and 4 Ti (Ti–N–Ti 150 to 180°). Through its 6 N, Ti2 shares edges with 2 Sr and 10 Ti, and corners with 1 Sr and 4 Ti (Ti–N–Ti 172 to 180°).", "No lower state came from starting with parallel or opposed spins.", "The band gap is indirect, from a point near k = (0.2, 0, 0) to the zone-boundary point k = (0, 1, 0). The least direct gap lies at the zone-boundary point k = (0, 1, 0). Here k is in the reciprocal axes of the conventional cell.", "At its size, the gap in r²SCAN is typically 20 to 40% too narrow, by our tests, and can be under half the real one."]}, "run_times": {"relaxation_and_ground_state": ["The learned potential PET-MAD, first guess at the structure, which DFT may not use (22 atoms): 12 s on 4 vCPUs (AMD EPYC).", "r²SCAN single point, 4 runs (22 atoms): from 11 s (48 k-points, light settings) to 28 s (160 k-points) on 4 vCPUs (AMD EPYC), summing to 89 s.", "r²SCAN relaxation (22 atoms, 80 k-points, 6 steps): 13 s on 16 vCPUs (AMD EPYC).", "r²SCAN single point with band energies (22 atoms, 90 k-points, bands at 126 k-points): 22 s on 16 vCPUs (AMD EPYC).", "r²SCAN single point with band energies (22 atoms, 90 k-points, bands at 19 k-points): 22 s on 4 vCPUs (AMD EPYC).", "Together these used 18 vCPU-minutes."]}}